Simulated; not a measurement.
{"material": "amorphous Nb₀.₆P₀.₄O₂.₅ on GaN", "family": "amorphous insulators on GaN and silicon carbide", "design": {"channel": "GaN", "host": "Nb", "guest": "P", "share": 0.4, "nitrogen": 0}, "what": "one cell of amorphous Nb₀.₆P₀.₄O₂.₅", "formula": "Nb18O75P12", "method": "Quenched from the melt with the learned potential PET-MAD, which also gave the vibrations, and relaxed with its cell in r²SCAN (our DFT code). The gap with vibrations is from one snapshot, so its difference from the gap at rest is noisy. A gap is at Γ. It passes over one filled level for every 20 anions, and up to as many empty ones that are spread over fewer than ten atoms. The number of empty levels that are passed over is 1 in r²SCAN, 1 in HSE06, and in dielectric-dependent PBE0 1 at rest and 2 in the snapshot. So those four gaps may not all end on the same level. With 1 empty level passed over in each, and the same filled ones, the gaps would be 3.46, 4.52, 5.94 and 5.74 eV. Our DFT code is version 0.2.0, and VASP is version 6.6.1, in our patched build r10. PET-MAD gives forces in two ways, as the gradient of its energy and by a quicker direct prediction, which needn't agree with it. This cell was quenched with the gradient, and the glasses in the method's own check against measurements with the direct forces. The optical permittivity is from r²SCAN in VASP.", "check_against_measurements": {"summary": "Barriers for holes were compared with 18 photoemission values from three groups, mostly of simple oxides on GaN. A change of insulator within one group's values was 0.63 eV off, against 1.03 eV for predicting no change, but among the metal oxides alone it was hardly better than predicting no change. Barriers for electrons failed the same check (1.6 eV off, no better than no change), and oxynitrides, the interface's own dipole and the other properties are unchecked.", "properties": {"barrier for holes": {"bar": "missed, with an error in a change of 0.63 eV, where 0.5 was allowed and predicting no change gives 1.03", "least_change_taken_as_resolved": "0.65 eV"}}, "failed": {"barrier for electrons": "an error in a change of 1.63 eV, against a bar of 0.50 and 1.60 for predicting no change"}}, "known_limit": "Against 12 measured cases on GaN and SiC, ten of this method's conduction edges were within about 0.8 eV, as often high as low. MgO's was about 3 eV too low, and that of an oxide of Al and Ti 1.5 eV too high. So a change in the barrier for electrons between insulators was no better than predicting none.", "caveats": ["By our own rule, a cell is partly crystallised if its cations' strongest Bragg peak is over half a perfect crystal's. Glassy ones have 0.15 to 0.4 of it, and some lie between.", "The hybrid's gaps of these glasses can miss those of real films by about 2 eV either way. Silica's is 9.9 eV against a measured 8.9 (Afanas'ev and Stesmans, 2000), and MgO's barriers on GaN are 2.3 eV for holes and 0.1 for electrons, against a measured 1.2 and 2.8 (Supardan and colleagues, 2019)."], "quench_ps": 13.8, "partly_crystallised": false, "density_g_cm3": 3.038, "optical_permittivity_zz": 3.112, "gap_ev": {"r2scan": 3.459, "hse06": 4.52, "dielectric_dependent_pbe0": 5.939, "dielectric_dependent_pbe0_with_vibrations": 5.927}, "cations": {"Nb": {"anions_around": 5.5, "median_bond_angstrom": 1.983}, "P": {"anions_around": 4.0, "median_bond_angstrom": 1.532}}, "largest_force_left_ev_angstrom": 0.046, "structure_from_learned_potential": {"lattice_angstrom": [[12.246, 0.0, 0.0], [0.0, 12.246, 0.0], [0.0, 0.0, 12.246]], "sites_fractional": [["Nb", 0.7898, 0.2127, 0.0163], ["O", 0.8459, 0.0685, 0.2758], ["P", 0.6542, 0.8503, 0.7364], ["O", 0.8649, 0.6543, 0.3761], ["Nb", 0.374, 0.8467, 0.6817], ["O", 0.4344, 0.0097, 0.5843], ["O", 0.4742, 0.1601, 0.1301], ["P", 0.4996, 0.2882, 0.5777], ["O", 0.6871, 0.7978, 0.0833], ["O", 0.2706, 0.8717, 0.4177], ["P", 0.0357, 0.7417, 0.7628], ["O", 0.5761, 0.554, 0.5746], ["O", 0.4213, 0.0869, 0.3925], ["O", 0.5795, 0.4912, 0.3746], ["O", 0.232, 0.9022, 0.6281], ["O", 0.9505, 0.808, 0.6984], ["O", 0.4598, 0.77, 0.119], ["Nb", 0.3603, 0.7231, 0.4147], ["O", 0.7202, 0.3253, 0.9443], ["O", 0.0036, 0.4138, 0.4217], ["O", 0.8563, 0.2856, 0.6209], ["P", 0.4409, 0.184, 0.0122], ["O", 0.0123, 0.9887, 0.5759], ["Nb", 0.7726, 0.7518, 0.9692], ["Nb", 0.8873, 0.9207, 0.6004], ["O", 0.4671, 0.3889, 0.5092], ["P", 0.7474, 0.06, 0.7837], ["O", 0.6007, 0.2328, 0.5291], ["O", 0.9384, 0.2139, 0.9578], ["O", 0.6289, 0.611, 0.1988], ["O", 0.6095, 0.1369, 0.2992], ["O", 0.4159, 0.7837, 0.5375], ["O", 0.8469, 0.2621, 0.1506], ["O", 0.0264, 0.6109, 0.5187], ["Nb", 0.9706, 0.9739, 0.261], ["O", 0.9256, 0.4023, 0.7741], ["O", 0.2433, 0.0783, 0.8892], ["P", 0.3792, 0.0888, 0.5121], ["Nb", 0.0071, 0.3323, 0.8974], ["O", 0.4004, 0.2115, 0.557], ["O", 0.2544, 0.0865, 0.5056], ["O", 0.4371, 0.068, 0.9561], ["Nb", 0.6008, 0.35, 0.8379], ["Nb", 0.7481, 0.1867, 0.2523], ["O", 0.2237, 0.6625, 0.4971], ["Nb", 0.1696, 0.9456, 0.4941], ["O", 0.3818, 0.9607, 0.7994], ["O", 0.7236, 0.3929, 0.7342], ["Nb", 0.5896, 0.7579, 0.2143], ["O", 0.9289, 0.4397, 0.9979], ["O", 0.2955, 0.7417, 0.2642], ["O", 0.1416, 0.3497, 0.963], ["O", 0.7982, 0.0501, 0.5339], ["O", 0.078, 0.9965, 0.3658], ["P", 0.8372, 0.7736, 0.3577], ["O", 0.7202, 0.786, 0.317], ["O", 0.3303, 0.2376, 0.0105], ["O", 0.9154, 0.822, 0.2701], ["O", 0.7912, 0.4551, 0.3802], ["O", 0.8559, 0.8419, 0.4629], ["P", 0.5151, 0.5128, 0.481], ["O", 0.0871, 0.2433, 0.7994], ["O", 0.798, 0.5969, 0.988], ["O", 0.4966, 0.7429, 0.3355], ["P", 0.8383, 0.3934, 0.6868], ["Nb", 0.4859, 0.0508, 0.2511], ["O", 0.8512, 0.4874, 0.6059], ["O", 0.667, 0.3431, 0.2231], ["O", 0.4095, 0.5708, 0.4439], ["O", 0.7831, 0.2332, 0.4057], ["O", 0.5666, 0.9321, 0.2335], ["P", 0.8874, 0.5392, 0.0598], ["O", 0.9807, 0.6207, 0.0762], ["Nb", 0.9146, 0.5126, 0.4596], ["Nb", 0.7553, 0.1891, 0.5455], ["O", 0.5166, 0.3119, 0.6971], ["Nb", 0.6973, 0.4794, 0.2659], ["O", 0.118, 0.6966, 0.6717], ["Nb", 0.2271, 0.2413, 0.8756], ["O", 0.1045, 0.8058, 0.8458], ["O", 0.7004, 0.1292, 0.1065], ["O", 0.553, 0.4724, 0.8749], ["P", 0.1139, 0.6947, 0.5418], ["O", 0.6534, 0.9709, 0.7895], ["O", 0.0281, 0.995, 0.1357], ["P", 0.3373, 0.9976, 0.9071], ["O", 0.8505, 0.0072, 0.7382], ["O", 0.7047, 0.1523, 0.7118], ["O", 0.3526, 0.9655, 0.2021], ["O", 0.702, 0.7786, 0.8297], ["O", 0.1779, 0.7801, 0.0804], ["O", 0.9853, 0.6515, 0.8306], ["O", 0.1757, 0.5973, 0.9473], ["Nb", 0.3184, 0.8281, 0.1411], ["O", 0.7638, 0.0965, 0.9001], ["O", 0.5235, 0.2473, 0.9436], ["Nb", 0.0908, 0.701, 0.9791], ["O", 0.7296, 0.8512, 0.6404], ["O", 0.0765, 0.804, 0.498], ["O", 0.3295, 0.7363, 0.7519], ["O", 0.3148, 0.9086, 0.9873], ["O", 0.8982, 0.815, 0.9818], ["O", 0.3142, 0.2974, 0.7834], ["O", 0.5385, 0.8215, 0.7166], ["O", 0.8299, 0.5087, 0.166]]}, "structure_after_r2scan": {"lattice_angstrom": [[12.07, 0.14, -0.322], [0.14, 12.35, 0.306], [-0.322, 0.306, 11.913]], "sites_fractional": [["Nb", 0.842, 0.1745, 0.0422], ["O", 0.8456, 0.0794, 0.3168], ["P", 0.6623, 0.8539, 0.7349], ["O", 0.8995, 0.6802, 0.365], ["Nb", 0.3783, 0.8316, 0.6894], ["O", 0.4347, 0.991, 0.5833], ["O", 0.4629, 0.156, 0.1226], ["P", 0.4938, 0.269, 0.5848], ["O", 0.6765, 0.8006, 0.079], ["O", 0.2667, 0.8582, 0.4161], ["P", 0.0391, 0.7452, 0.774], ["O", 0.5874, 0.5272, 0.5491], ["O", 0.4136, 0.0817, 0.3883], ["O", 0.5511, 0.4604, 0.3501], ["O", 0.2321, 0.8859, 0.6282], ["O", 0.9451, 0.7964, 0.6959], ["O", 0.4395, 0.7809, 0.1144], ["Nb", 0.3568, 0.7124, 0.4194], ["O", 0.7697, 0.2759, 0.9297], ["O", 0.9878, 0.4423, 0.3812], ["O", 0.8911, 0.2796, 0.6217], ["P", 0.4484, 0.1769, 0.9945], ["O", 0.0146, 0.9799, 0.5669], ["Nb", 0.7752, 0.7594, 0.9781], ["Nb", 0.8836, 0.9248, 0.5962], ["O", 0.4565, 0.3715, 0.5108], ["P", 0.7697, 0.0452, 0.8025], ["O", 0.5963, 0.2149, 0.5396], ["O", 0.9884, 0.2285, 0.9916], ["O", 0.6111, 0.6099, 0.181], ["O", 0.6027, 0.1309, 0.3003], ["O", 0.4195, 0.7644, 0.5453], ["O", 0.8601, 0.2541, 0.1691], ["O", 0.0326, 0.5969, 0.5433], ["Nb", 0.9463, 0.9924, 0.2545], ["O", 0.905, 0.4113, 0.7841], ["O", 0.2457, 0.0963, 0.8485], ["P", 0.3749, 0.0754, 0.5102], ["Nb", 0.0138, 0.3494, 0.9065], ["O", 0.3944, 0.193, 0.5596], ["O", 0.248, 0.0715, 0.4994], ["O", 0.4307, 0.0598, 0.951], ["Nb", 0.639, 0.311, 0.8347], ["Nb", 0.7325, 0.1986, 0.2572], ["O", 0.2273, 0.6542, 0.516], ["Nb", 0.164, 0.9328, 0.4883], ["O", 0.3748, 0.9453, 0.8026], ["O", 0.724, 0.3549, 0.6875], ["Nb", 0.5678, 0.7607, 0.204], ["O", 0.944, 0.4512, 0.0133], ["O", 0.2783, 0.7394, 0.2589], ["O", 0.1619, 0.3777, 0.931], ["O", 0.8006, 0.0626, 0.5456], ["O", 0.0757, 0.9883, 0.3442], ["P", 0.8302, 0.7853, 0.3484], ["O", 0.71, 0.7655, 0.3204], ["O", 0.3491, 0.2499, 0.9642], ["O", 0.8803, 0.8505, 0.2489], ["O", 0.7619, 0.51, 0.3837], ["O", 0.8496, 0.8543, 0.4526], ["P", 0.507, 0.4882, 0.4659], ["O", 0.0694, 0.2606, 0.7917], ["O", 0.8087, 0.6088, 0.9947], ["O", 0.4865, 0.7323, 0.3333], ["P", 0.8467, 0.3845, 0.674], ["Nb", 0.4756, 0.0438, 0.2473], ["O", 0.8554, 0.48, 0.5908], ["O", 0.6704, 0.3437, 0.2118], ["O", 0.3988, 0.5556, 0.4375], ["O", 0.7708, 0.2531, 0.4163], ["O", 0.5618, 0.9268, 0.2311], ["P", 0.8993, 0.5457, 0.0752], ["O", 0.9952, 0.6256, 0.0955], ["Nb", 0.9125, 0.5344, 0.4465], ["Nb", 0.7601, 0.2031, 0.5608], ["O", 0.5128, 0.2862, 0.708], ["Nb", 0.6798, 0.4861, 0.2566], ["O", 0.1252, 0.6983, 0.6908], ["Nb", 0.2237, 0.261, 0.836], ["O", 0.0947, 0.8256, 0.8533], ["O", 0.7153, 0.1232, 0.1182], ["O", 0.6076, 0.4368, 0.8735], ["P", 0.1158, 0.6856, 0.5569], ["O", 0.6651, 0.9673, 0.7946], ["O", 0.9479, 0.0531, 0.1136], ["P", 0.3237, 0.0039, 0.8947], ["O", 0.8647, 0.9894, 0.7464], ["O", 0.729, 0.1497, 0.7388], ["O", 0.3447, 0.9601, 0.1999], ["O", 0.7284, 0.7765, 0.8225], ["O", 0.1125, 0.8508, 0.1129], ["O", 0.0065, 0.6567, 0.8585], ["O", 0.2208, 0.7065, 0.0282], ["Nb", 0.2803, 0.8324, 0.1359], ["O", 0.8001, 0.0557, 0.9246], ["O", 0.5523, 0.2169, 0.9419], ["Nb", 0.077, 0.7451, 0.0088], ["O", 0.7221, 0.8625, 0.6283], ["O", 0.0727, 0.7916, 0.4985], ["O", 0.3427, 0.7208, 0.7678], ["O", 0.2767, 0.9308, 0.9832], ["O", 0.9057, 0.8188, 0.0013], ["O", 0.2834, 0.3182, 0.7227], ["O", 0.5454, 0.8203, 0.728], ["O", 0.8357, 0.513, 0.1773]]}, "run_times": ["r²SCAN and HSE06 on the channel's crystal in our DFT code (4 atoms): 11 s on 16 vCPUs (Intel Xeon).", "melt and quench of the insulator on the channel with PET-MAD, 10 runs (282 atoms): 1,297 to 1,551 s each on 16 vCPUs (AMD EPYC).", "r²SCAN relaxation of the stack in our DFT code, 10 runs (372 atoms): 467 to 1,531 s each on 16 vCPUs (Intel Xeon).", "melt, quench and vibrations of the glass with PET-MAD, on its energy's gradient, 6 runs (105 atoms): 3,586 to 3,912 s each on 4 vCPUs (AMD EPYC).", "r²SCAN relaxation of the glass in our DFT code, 6 runs (105 atoms): 313 to 820 s each on 16 vCPUs (AMD EPYC, Intel Xeon).", "levels of the glass in our DFT code, once with HSE06 and twice with dielectric-dependent PBE0, 6 runs (105 atoms): 269 to 720 s each on 16 vCPUs (AMD EPYC, Intel Xeon)."]}